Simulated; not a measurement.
{"step": "CH2CC* → CHCC* + H*", "face": "IrAl(110)", "about": "Part of a network of reactions for the thermal atomic layer deposition of IrAl on itself. The slab was cut from the crystal at rev-vdW-DF2's lattice (a = 3.006 Å), and is 6.5 Å thick, with its lowest 50% of atoms held and Al and Ir outermost. In rev-vdW-DF2 it had the lowest surface energy, by only 1 to 3%, of 8 endings of 5 low-index faces that aren't polar, each in its smallest cell, at chemical potentials midway between those of the film's equilibria with its two neighbouring solids. In rev-vdW-DF2's tests of this slab with Cl, CO and an adatom, a finer k-mesh than the energies' moved an energy of adsorption by up to 0.04 eV (2.2%), a wider cell (where the site was the same) by 0.02 eV (1.0%), and more held layers by 0.08 eV (4.1%), where the percentages are of those energies' mean size.", "method": "Plane-wave PAW DFT in our DFT code. rev-vdW-DF2 made the structures and vibrations, from starts that learned potentials proposed, and r²SCAN+rVV10, optB88-vdW and RPBE are single points on those structures. optB88-vdW is close kin to rev-vdW-DF2, so their agreement shows little, and RPBE has no dispersion, so it binds large fragments too weakly. A star marks what is adsorbed. Each fragment is alone in its cell on a clean face, where a film that grows is crowded and rough. Energies are electronic, with no zero-point energy unless they say so. The slab is Al32Ir32, with its lowest 32 atoms held, in a cell of 1.02 nm² by 22.5 Å, with a dipole correction. Its k-mesh is 2×2 shifted for structures and 3×3 for energies, which are extrapolated from a Gaussian smearing of 0.2 eV. Each energy had a search for lower electronic states. rev-vdW-DF2's also tested for a magnet, and the other methods have spin only where it found one. Wavenumbers are with the slab held still, so by the reduced mass the stretch of a bond to one of its atoms is too low, by up to about half where that atom is much the lighter. Reactants and products are each at their lowest found, and apart, from runs that aren't among those timed here. Atoms count as bonded within 1.22 times the sum of their covalent radii plus 0.1 Å, and hollows of different stacking aren't told apart.", "search": "The learned potential PET-MAD began 18 scans and 40 guesses with the bonds half made, and refined the lowest, which it also tried at 24 other places. Another learned potential climbed from 32 copies of the lowest tops. DFT tried 3 of the lowest paths, and a lower one may exist. Moves between sites and conformers are taken to be faster than the step. One calculator jumped between all these structures, which is the likely cause of any warning on its trajectory's energy.", "known_errors": ["Against 15 barriers of small molecules on Ru, Rh, Ir and NiAl, derived from measurements (three are those of functionals that match molecular beams, one of them RPBE), the mean absolute error was 0.41 eV (46% of the mean size) in rev-vdW-DF2, 0.50 (55%) in r²SCAN+rVV10, 0.35 (39%) in optB88-vdW and 0.16 (18%) in RPBE. On average rev-vdW-DF2 put the 7 from the gas 0.56 eV (77%) too low, the 5 splittings on the surface 0.29 eV (31%) too low and the 3 recombinations 0.28 eV (22%) too high. In rev-vdW-DF2, 29 differences between them of over 0.2 eV (0.87 on average) were 58% off, and 86% had the right sign. So rev-vdW-DF2 missed our pass mark (0.2 eV and 25%, with differences under 50% off and 85% right in sign). RPBE met it. Trends between faces are barely tested. No measured case had a halogen, a precursor or a large ligand, or was on Mo or a silicide.", "A random 162 steps were searched again on PET-MAD alone, about three times as hard and from another seed. In rev-vdW-DF2 its top was over 0.1 eV lower (about 14% of a typical barrier) in 24, and that much higher in 11. Only 10 of the lower ones were converged saddles that lead to the products, and those were at most 0.5 eV lower.", "As a test of the program alone, VASP made r²SCAN+rVV10 single points on the same structures for 1099 steps of smaller fragments without spin. Its barriers differed from our DFT code's by a mean 0.004 eV (0.6% of their mean size), and by at most 0.03."], "outcome": "The top is a saddle that was converged on DFT's forces, with a negative curvature along its mode. DFT relaxations from its two sides gave the structures before and after it. Those could stop at 0.05 eV/Å, so either may be a shelf and no true minimum.", "top_above_the_reactants_eV": {"rev-vdW-DF2": 1.22, "r²SCAN+rVV10": 1.28, "optB88-vdW": 1.24, "RPBE": 1.35, "range": "0.13 eV, 10% of their mean size (0.06 eV without RPBE)"}, "reaction_energy_eV": {"rev-vdW-DF2": 0.58, "r²SCAN+rVV10": 0.66, "optB88-vdW": 0.58, "RPBE": 0.7, "range": "0.12 eV, 19% of their mean size (0.08 eV without RPBE)", "signs": "agree"}, "rates": {"about": "By transition-state theory, at kT/h over the highest in free energy of the top and the two sides, with no tunnelling, diffusion or count of equivalent paths. Where two fragments meet, a constant is per site, and is to be multiplied by both coverages. The adsorbate's atoms vibrate harmonically on a rigid slab, with imaginary modes and those under 50 cm⁻¹ raised to that, which understates the entropy of what is loosely bound.", "°C": [200, 300, 400], "forward": {"rev-vdW-DF2_zero_point_change_to_the_top_eV": -0.15, "rev-vdW-DF2_prefactor_over_the_top_at_300_°C_per_s": "7.9e+12", "log10_rate_constant_per_s": {"rev-vdW-DF2": [1.4, 3.5, 5.0], "r²SCAN+rVV10": [0.8, 3.0, 4.5], "optB88-vdW": [1.2, 3.3, 4.8], "RPBE": [0.1, 2.4, 4.0], "range": [1.3, 1.1, 1.0], "range_without_RPBE": [0.6, 0.5, 0.5]}}, "backward": {"rev-vdW-DF2_zero_point_change_to_the_top_eV": -0.01, "rev-vdW-DF2_prefactor_over_the_top_at_300_°C_per_s": "2.6e+12", "log10_rate_constant_per_s": {"rev-vdW-DF2": [5.7, 6.9, 7.7], "r²SCAN+rVV10": [5.9, 7.0, 7.8], "optB88-vdW": [5.4, 6.7, 7.5], "RPBE": [5.6, 6.8, 7.6], "range": [0.5, 0.3, 0.3], "range_without_RPBE": [0.5, 0.3, 0.3]}}}, "in_rev-vdW-DF2": {"apart": {"CH2CC*": "C to 2 Al and 1 Ir (×2); C to 1 Ir", "CHCC*": "C to 1 Al and 2 Ir; C to 1 Al; C to 1 Al and 1 Ir", "H*": "H to 1 Ir"}, "along_the_path": {"before": {"eV_against_the_top_on_the_structures_mesh": -0.88, "parting_C3–H5_Å": 1.1, "bonded": "C to 1 Al and 2 Ir; C to 1 Al and 1 Ir; C to 1 Ir"}, "top": {"eV_against_the_top_on_the_structures_mesh": 0.0, "parting_C3–H5_Å": 1.6, "bonded": "C to 1 Al and 2 Ir; C to 1 Al; C to 1 Al and 1 Ir; H to 1 Ir"}, "after": {"eV_against_the_top_on_the_structures_mesh": -0.55, "parting_C3–H5_Å": 2.58, "bonded": "C to 1 Al and 2 Ir; C to 1 Al; C to 1 Al and 1 Ir; H to 1 Ir"}}, "at_the_top": {"bonds_to_the_slab_Å": {"C1–Ir(s)": [2.05, 2.25], "C1–Al(s)": [2.09], "C2–Al(s)": [2.18], "C3–Al(s)": [2.06], "C3–Ir(s)": [2.32], "H5–Ir(s)": [1.67]}, "own_bonds_Å": {"C1–C2": 1.3, "C2–C3": 1.43, "C3–H4": 1.09}, "bader_charge_e": -1.39, "bader_charges_e": {"C1": -0.47, "C2": -0.47, "C3": -0.54, "H4": 0.09, "H5": 0.01}, "work_function_eV": {"clean": 5.22, "with_it": 4.91}, "d_band_centre_of_the_bonded_atoms_when_clean_eV": -1.69, "largest_move_of_a_slab_atom_Å": 0.36, "wavenumbers_cm-1": "898i 186 267 326 356 454 476 503 562 808 942 1117 1712 1866 3046", "structure_Å": "C1 0.00 0.00 1.17; C2 0.11 -1.25 1.49; C3 0.45 -2.64 1.53; H4 0.38 -3.17 2.49; H5 2.01 -2.99 1.53; Al(s) 1.30 -0.78 -0.27; Ir(s) 0.05 1.60 -0.12; Ir(s) -1.65 -0.66 -0.21; Al(s) -0.79 -3.29 0.03; Ir(s) 1.96 -3.27 -0.11"}}, "run_times": ["a search for a fragment's poses with the learned potential PET-MAD (69 atoms): 208 s on 16 vCPUs (AMD EPYC).", "a search for a step's saddles with the learned potential PET-MAD (69 atoms): 591 s on 16 vCPUs (Intel Xeon).", "rev-vdW-DF2 search for a saddle and its ends in our DFT code, with the learned potential PET-MAD choosing the steps, 2 runs (69 atoms): 219 to 910 s each on 16 vCPUs (AMD EPYC, Intel Xeon).", "rev-vdW-DF2 relaxation of a slab in our DFT code (64 atoms): 18 s on 16 vCPUs (AMD EPYC).", "rev-vdW-DF2 single point on a slab in our DFT code, with a search for lower electronic states, 3 runs (64 to 69 atoms): 18 to 190 s each on 16 vCPUs (AMD EPYC).", "r²SCAN+rVV10 single point on a slab in our DFT code, with a search for lower electronic states, 2 runs (64 to 69 atoms): 67 to 104 s each on 16 vCPUs (AMD EPYC).", "optB88-vdW single point on a slab in our DFT code, with a search for lower electronic states, 2 runs (64 to 69 atoms): 24 to 47 s each on 16 vCPUs (AMD EPYC, Intel Xeon).", "RPBE single point on a slab in our DFT code, with a search for lower electronic states, 2 runs (64 to 69 atoms): 18 to 42 s each on 16 vCPUs (AMD EPYC, Intel Xeon).", "searches for saddles and their ends with a learned potential, and not DFT (69 atoms): 12 s on one shared H100.", "rev-vdW-DF2 force constants of an adsorbate by finite differences in our DFT code (69 atoms): 289 s on 16 vCPUs (AMD EPYC)."]}